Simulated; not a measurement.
{"formula": "Sr2AuPaS5", "space_group": "Cmc2_1", "property": "electric field gradients and quadrupole couplings", "method": {"name": "r²SCAN+rVV10", "program": "dft", "known_error": "These runs use's own PAW data, which differ from the ground state's."}, "notes": ["The gradients are for atoms at rest. Vzz is the tensor's principal value of largest size. A coupling is the size of eQVzz/h, for the isotope's tabulated quadrupole moment Q (Stone, IAEA, INDC(NDS)-0833, 2021). A site's number counts its element's sites in the structure's order.", "Spin–orbit coupling is left out, which can move the gradients at and beside Au and Pa. In our tests it moved some heavy elements' by next to nothing, and Bi's in Bi₂Se₃ by over half.", "The remaining notes are on the crystal's structure and ground state.", "Few compounds of Pa have been made, so a missing competing phase is likelier than usual.", "The ground state's two gaps alone don't show whether spin–orbit coupling has inverted the bands.", "With spin–orbit coupling a gap in r²SCAN+rVV10 is usually too narrow, unless the bands are inverted, so it needn't be nearer the real one than the gap without."], "caution": "The crystal's structure or ground state is in some doubt; see the notes after the results.", "structure": {"cell": {"a": 4.065, "b": 17.258, "c": 12.322}, "sites": [["Sr", "4a", 0, 0.1056, 0], ["Sr", "4a", 0, 0.1157, 0.3639], ["Au", "4a", 0, 0.4455, 0.2427], ["Pa", "4a", 0, 0.2026, 0.6702], ["S", "4a", 0, 0.0568, 0.629], ["S", "4a", 0, 0.2879, 0.025], ["S", "4a", 0, 0.2949, 0.3161], ["S", "4a", 0, 0.3541, 0.6773], ["S", "4a", 0, 0.4975, 0.9207]], "relaxed_in": "r²SCAN+rVV10", "starting_structure": "a calculated one from the Alexandria database"}, "values": {"sites": {"Sr1": {"Vzz_1e21_V_per_m2": 5.7, "asymmetry": 0.55, "isotope": "87Sr", "quadrupole_coupling_size_MHz": 42.1, "highest_NQR_line_MHz": 6.83}, "Sr2": {"Vzz_1e21_V_per_m2": 5.27, "asymmetry": 0.26, "isotope": "87Sr", "quadrupole_coupling_size_MHz": 38.9, "highest_NQR_line_MHz": 6.44}, "Au": {"Vzz_1e21_V_per_m2": 35.8, "asymmetry": 0.59, "Vzz_axis": "at 86° to its shortest bond (to S)", "isotope": "197Au", "quadrupole_coupling_size_MHz": 473, "highest_NQR_line_MHz": 250}, "Pa": {"Vzz_1e21_V_per_m2": null}, "S1": {"Vzz_1e21_V_per_m2": -8.41, "asymmetry": 0.47, "isotope": "33S", "quadrupole_coupling_size_MHz": 14.1, "highest_NQR_line_MHz": 7.31}, "S2": {"Vzz_1e21_V_per_m2": -1.91, "asymmetry": 0.25, "isotope": "33S", "quadrupole_coupling_size_MHz": 3.2, "highest_NQR_line_MHz": 1.62}, "S3": {"Vzz_1e21_V_per_m2": 2.17, "asymmetry": 0.05, "isotope": "33S", "quadrupole_coupling_size_MHz": 3.64, "highest_NQR_line_MHz": 1.82}, "S4": {"Vzz_1e21_V_per_m2": 1.56, "asymmetry": 0.52, "isotope": "33S", "quadrupole_coupling_size_MHz": 2.61, "highest_NQR_line_MHz": 1.36}, "S5": {"Vzz_1e21_V_per_m2": 10.0, "asymmetry": 0.17, "isotope": "33S", "quadrupole_coupling_size_MHz": 16.8, "highest_NQR_line_MHz": 8.43}}}, "ground_state": {"method": "r²SCAN+rVV10", "program": "dft", "energy_above_hull_meV_per_atom": 25, "magnetic_order": "none"}, "notes_on_the_results": {"notes": ["In 10²¹ V/m², Vzz comes out as +29.9 (asymmetry 0.60) at Pa. That isn't given as a value, since the f shell may be partly filled, and this calculation can't be relied on for which of its orbitals are filled.", "By Löwdin's projections in the DFT code, Au's d orbitals hold 9.65 electrons, and dxy + dx²−y² − (dxz + dyz)/2 − dz² is −0.01, with z along the axis of Vzz. These counts move charge from anions to cations, so they compare only between sites with like neighbours, and to about 0.03 electron. A positive imbalance makes Vzz more positive, but uneven p orbitals, which aren't counted, often outweigh it.", "The gradient at Au is less sure than the known error says. Those of linear gold(I) were 11 to 38% too small, and those of square-planar gold(III) up to 1.9 mm/s off, most of all where the measured one is near zero.", "The remaining notes are on the crystal's structure and ground state.", "In r²SCAN+rVV10, a gap as narrow as this crystal's is often half the real one, or less."]}, "run_times": {"this_property": ["r²SCAN+rVV10 single point with electric field gradients (18 atoms, 120 k-points): 51 s on 4 vCPUs (Intel Xeon).", "r²SCAN+rVV10 single point (18 atoms, 120 k-points): 43 s on 16 vCPUs (Intel Xeon).", "Together these used 15 vCPU-minutes."]}}